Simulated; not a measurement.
{"formula": "Sr2CuZn2", "space_group": "C2/m", "property": "orbital make-up of the electronic states", "method": {"name": "r²SCAN, with Löwdin's projections of the states", "program": "our DFT code", "known_error": "In our tests on 61 crystals, our DFT code and VASP agreed within 0.05 eV on a centre and 1 point on a share nine times in ten, but another choice of orbitals often changes a share by 10 to 60% of itself, and typically moves a centre by 0.1 eV, or by 0.3 for an early metal's d and 0.7 for a metal's p."}, "notes": ["Our DFT code projects the states on free atoms' orbitals, made orthogonal by Löwdin's method, and our own script averages over energy, so counts and shares are approximate.", "A shell's centre is the mean energy of the middle 80% of its filled states, over all its element's atoms, and its marks are the means around their 10% and 90% points. Its count includes its share of the bonds, so a formally empty shell has one too.", "In our tests against measurement (in arXiv:1505.05245 and arXiv:2007.11150), r²SCAN put the d states of Zn and Cd 1.6 to 3.2 eV too high.", "Energies are from the Fermi level, and states are counted down to −12 eV, or −17 for Zn 3d. A shell may have gaps between its marks, so its centre is a mean and needn't be a level. Weight in a distant band can pull a mark far out, and the centre too.", "Densities of states are of both spins, and are converged to about 5%, except beside narrow peaks and in dips. Those at the Fermi level are averaged over about 0.1 eV, so beside a steep edge they take in its tail.", "The empty d shell of Sr is projected on for the shares, and not for the counts.", "The d shell of Sr is wide enough to take in part of the neighbours' states, so its weight at the Fermi level can be too high."], "caution": "Some of these results are doubtful; see the notes after them.", "structure": {"cell": {"a": 11.637, "b": 4.374, "c": 11.572, "beta": 115.38}, "sites": [["Sr", "4i", 0.0966, 0, 0.3913], ["Sr", "4i", 0.297, 0, 0.8578], ["Cu", "4i", 0.4288, 0, 0.1796], ["Zn", "4i", 0.0396, 0, 0.9114], ["Zn", "4i", 0.3887, 0, 0.3784]], "relaxed_in": "r²SCAN", "starting_structure": "a calculated one from the Alexandria database"}, "values": {"filled_shells": {"Cu 3d": {"electrons_per_atom": 9.9, "centre_eV": -2.96, "lower_mark_eV": -3.3, "upper_mark_eV": -2.7}, "Zn 3d": {"electrons_per_atom": 10.0, "centre_eV": -7.39, "lower_mark_eV": -7.6, "upper_mark_eV": -7.2}}, "states_at_the_fermi_level_per_eV_per_atom": 0.58, "mean_states_per_eV_per_atom_in_ranges_from_the_fermi_level": {"−1.5 to 0 eV": 0.44, "−0.3 to 0 eV": 0.6, "0 to 0.3 eV": 0.7, "0 to 1.5 eV": 0.75}, "shares_at_the_fermi_level_percent": {"Sr 4d": 48, "Cu 3d": 2, "the rest": 50}, "states_at_the_fermi_level_per_eV_per_atom_of_its_element": {"Sr 4d": 0.68, "Cu 3d": 0.058, "Zn 3d": 0.005}}, "ground_state": {"method": "r²SCAN", "program": "our DFT code", "energy_above_hull_meV_per_atom": 27, "magnetic_order": "none"}, "notes_on_the_results": {"notes": ["Within 1.5 eV of the Fermi level the density of states, per eV and atom and averaged over about 0.1 eV, is highest (0.86) at +0.50 eV. Within 1.5 eV of the Fermi level it is lowest (0.24) at the lower end of that range.", "The rest of the states lies in shells that aren't named, such as most elements' outer s, or in no orbital, as between the atoms. At the Fermi level it is so large that the named shells are a poor description. Most metals' empty p shells aren't projected on, so their neighbours' counts and shares take in part of that weight."]}, "run_times": {"this_property": ["Our DFT code, r²SCAN single point with density of states, 2 runs (10 atoms, 9×9×9 k-mesh, 17×17×17 k-mesh for the density of states): 2.2 to 2.4 min each on 16 vCPUs (AMD EPYC).", "Of these, the runs added for the analysis of the shells (methods run: r²SCAN) used 39 vCPU-minutes.", "Of these, the runs added for the analysis of the Fermi level (methods run: r²SCAN) used 36 vCPU-minutes.", "A calculation may also rest on runs that weren't added for it."]}}